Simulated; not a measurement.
{"formula": "AlSb", "space_group": "F-43m", "property": "a dopant's or impurity's charge states, levels and formation energy", "of": {"defect": "Ba on Al's site"}, "series": ["Guests on Al's site in AlSb (F-43m)", "Ba on Al's site in different crystals"], "results": {"r²SCAN+rVV10": {"method": {"name": "r²SCAN+rVV10 supercell at one k-point, searched from several starting structures in PBEsol, corrected for its size, and set against HSE06's band edges, with the energies of the states that are stable or nearly so from a larger supercell of 128 atoms at four k-points", "program": "VASP 6.6.1 for the supercells and the alignment of the band edges, and our DFT code for the host's permittivities, gap in HSE06 and competing phases, with our own scripts for the search, the relaxations and the size correction", "known_error": "As it's run here, 23 levels of single acceptors were 0.20 eV from measured ones on average, or 48% of their mean depth, and mostly too deep. It gave no value for 1 more, which may be the harder ones. The tests of the method as it's run here weren't blind: the calculation, and our rules for which values count, were refined after results on those cases had been seen, though nothing was fitted to them. With earlier builds and no larger supercell, a blind test missed our pass mark on 15 acceptors, whose depths were 0.20 eV from measured ones on average (75% of the mean depth), and mostly too large. Formation energies were checked only for 8 interstitial 3d metals in Si, and were 0.43 eV (16%) from measured ones on average, and mostly too low.", "formation_energies": "They are VASP's, all raised by 0.01 eV, which is our DFT code's difference from it on single points at a charge of −1, each with its own elements. That is because VASP's PAW files here are lighter."}, "values": {"host_band_gap_in_HSE06_eV": 1.76, "stable_charges": [1, 0, -1], "transition_levels": [{"charges": "+1/0", "above_valence_band_eV": 0.45, "below_conduction_band_eV": 1.31}, {"charges": "0/-1", "above_valence_band_eV": 0.85, "below_conduction_band_eV": 0.9}], "formation_energy_with_fermi_level_at_valence_band_top_eV": {"+1": 2.53, "0": 2.98, "-1": 3.83}, "formation_energy_with_fermi_level_in_mid_gap_eV": 2.95, "growth_for_these_energies": {"favours_the_defect": "most", "chemical_potentials_from_elements_at_0_K_eV": {"Ba": -2.43, "Al": -0.35}, "in_equilibrium_with": ["solid BaSb₂ from the Materials Project", "solid Ba₇Al₄Sb₉ from the Materials Project"]}, "unpaired_electrons": {"+1": 0, "0": 1, "-1": 0}, "capture_of_a_carrier": {"check_of_the_relaxation_energy": {"method": "r²SCAN+rVV10 in VASP, on its own structures, corrected for each cell's size", "in_the_first_supercell_at_one_k_point_eV": 0.3, "in_128_atoms_with_four_k_points_eV": 0.22, "note": "If the defect's level is nearly degenerate, those four can hide a real Jahn–Teller distortion, and that cell's value may itself be too low."}, "doubt": "In r²SCAN+rVV10 a larger supercell with four k-points makes the relaxation energy 27% lower. If the defect's level is nearly degenerate, those four can hide a real Jahn–Teller distortion, and that cell's value may itself be too low. Neither cell's value is known to be right. This capture's own is the first cell's, so it and the distance, Huang–Rhys factor, barrier and emission that go with it can't be trusted. The zero-phonon line doesn't depend on it.", "charge_before": 0, "captures": "electron", "zero_phonon_line_eV": 0.9, "relaxation_energy_eV": 0.3, "mean_phonon_energy_meV": 20, "huang_rhys_factor": null, "classical_barrier_to_nonradiative_capture_eV": null, "emission_peak_if_radiative_eV": null, "emission_width_at_300_K_eV": null}}, "bader_charges": {"method": "Bader's partition of r²SCAN+rVV10's density in our DFT code, on VASP's structures and spins, in units of e. They are usually much smaller than formal charges.", "by_the_cell's_charge": {"+1": {"guest": 1.24, "atom_that_it_replaces": 1.84, "nearest_neighbours": [{"element": "Al", "count": 4, "mean_charge": 1.77, "in_the_perfect_crystal": 1.84}, {"element": "Sb", "count": 6, "mean_charge": -1.66, "in_the_perfect_crystal": -1.84}]}, "0": {"guest": 1.23, "atom_that_it_replaces": 1.84, "nearest_neighbours": [{"element": "Al", "count": 4, "mean_charge": 1.79, "in_the_perfect_crystal": 1.84}, {"element": "Sb", "count": 6, "mean_charge": -1.73, "in_the_perfect_crystal": -1.84}]}, "−1": {"guest": 1.22, "atom_that_it_replaces": 1.84, "nearest_neighbours": [{"element": "Al", "count": 2, "mean_charge": 1.72, "in_the_perfect_crystal": 1.84}, {"element": "Sb", "count": 4, "mean_charge": -1.73, "in_the_perfect_crystal": -1.84}]}}}, "second_code": {"method": "Our DFT code repeated the stable states in r²SCAN+rVV10 as single points on VASP's structures and spins, with its own PAW files and its own energies of the elements. It then searched each for a lower electronic state, with the spin free and the atoms held. The structures, the band edges, any change in a larger supercell and any hydrogen-like estimate are taken from the first calculation, so those aren't checked.", "levels_above_valence_band": {"(+1/0)": {"VASP_eV": 0.45, "dft_eV": 0.45, "difference_as_percent_of_the_gap": 0.1}, "(0/−1)": {"VASP_eV": 0.85, "dft_eV": 0.85, "difference_as_percent_of_the_gap": 0.0}}, "formation_energy_from_the_elements_in_mid_gap": {"VASP_eV": 0.86, "dft_eV": 0.87, "difference_as_percent": 1.4}, "search_by_charge": {"+1": "It found no state more than 0.05 eV lower.", "0": "It found no state more than 0.05 eV lower.", "−1": "It found no state more than 0.05 eV lower."}}, "g0w0": {"method": "Our DFT code ran G₀W₀ from r²SCAN, without spin–orbit coupling, on the host's own cell, with a k-mesh of 4×4×4, and on the defect's closed shells, with the supercell's 54 sites and one k-point. A closed shell's quasiparticle gives the level with the atoms held, and our own code corrects that for the cell's size, taking its charge as a point. VASP's energy of the relaxation that follows is added where an electron leaves, and subtracted where one arrives. A level that takes several electrons at once is the mean of its steps. These levels weren't converged in the cell's size or checked against measurements, and a d or f level can depend strongly on the functional from which G₀W₀ starts.", "host's_gap_eV": 1.95, "levels": {"(+1/0)": {"r²SCAN+rVV10's_level_as_percent_of_HSE06's_gap": 25, "G₀W₀'s_level_above_its_valence_band_eV": 0.51, "as_percent_of_its_gap": 26, "steps": [{"from_charge": 1, "to_charge": 0, "G₀W₀'s_level_with_the_atoms_held_eV": 1.42, "r²SCAN+rVV10's_relaxation_energy_eV": 0.34, "change_in_a_larger_supercell_eV": -0.57}]}, "(0/−1)": {"r²SCAN+rVV10's_level_as_percent_of_HSE06's_gap": 49, "G₀W₀'s_level_above_its_valence_band_eV": 0.83, "as_percent_of_its_gap": 43, "steps": [{"from_charge": -1, "to_charge": 0, "G₀W₀'s_level_with_the_atoms_held_eV": 0.83, "r²SCAN+rVV10's_relaxation_energy_eV": 0.35, "change_in_a_larger_supercell_eV": -0.35}]}}}}, "HSE06": {"method": {"name": "HSE06 supercell at one k-point, with the atoms relaxed from where r²SCAN+rVV10 left them after a search in PBEsol, and corrected for its size, with r²SCAN+rVV10's changes of energy in a larger supercell of 128 atoms at four k-points", "program": "Our DFT code, after the semilocal runs in VASP 6.6.1, with our own scripts for the search, the relaxations and the size correction", "known_error": "As it's run here, 22 levels of single acceptors were 0.12 eV from measured ones on average, or 29% of their mean depth. It gave no value for 2 more, which may be the harder ones. The tests of the method as it's run here weren't blind: the calculation, and our rules for which values count, were refined after results on those cases had been seen, though nothing was fitted to them."}, "values": {"host_band_gap_eV": 1.76, "stable_charges": [1, 0, -1], "transition_levels": [{"charges": "+1/0", "above_valence_band_eV": 0.36, "below_conduction_band_eV": 1.4}, {"charges": "0/-1", "above_valence_band_eV": 0.68, "below_conduction_band_eV": 1.08}], "capture_of_a_carrier": {"check_of_the_relaxation_energy": {"method": "r²SCAN+rVV10 in VASP, on its own structures, corrected for each cell's size", "in_the_first_supercell_at_one_k_point_eV": 0.3, "in_128_atoms_with_four_k_points_eV": 0.22, "note": "If the defect's level is nearly degenerate, those four can hide a real Jahn–Teller distortion, and that cell's value may itself be too low."}, "doubt": "In r²SCAN+rVV10 a larger supercell with four k-points makes the relaxation energy 27% lower. If the defect's level is nearly degenerate, those four can hide a real Jahn–Teller distortion, and that cell's value may itself be too low. Neither cell's value is known to be right. This capture's own is the first cell's, so it and the distance, Huang–Rhys factor, barrier and emission that go with it can't be trusted. The zero-phonon line doesn't depend on it.", "charge_before": 0, "captures": "electron", "zero_phonon_line_eV": 1.08, "relaxation_energy_eV": 0.32, "mean_phonon_energy_meV": 18, "huang_rhys_factor": null, "classical_barrier_to_nonradiative_capture_eV": null, "emission_peak_if_radiative_eV": null, "emission_width_at_300_K_eV": null}}}, "DD-RSH-CAM": {"method": {"name": "DD-RSH-CAM supercell at one k-point, with the atoms relaxed from where r²SCAN+rVV10 left them after a search in PBEsol, and corrected for its size, with r²SCAN+rVV10's changes of energy in a larger supercell of 128 atoms at four k-points", "program": "Our DFT code, after the semilocal runs in VASP 6.6.1, with our own scripts for the search, the relaxations and the size correction", "known_error": "As it's run here, 20 levels of single acceptors were 0.53 eV from measured ones on average, or 122% of their mean depth, and mostly too deep. We count that as a miss. It gave no value for 4 more, which may be the harder ones. The tests of the method as it's run here weren't blind: the calculation, and our rules for which values count, were refined after results on those cases had been seen, though nothing was fitted to them."}, "values": {"host_band_gap_eV": 1.79, "stable_charges": [1, 0, -1], "transition_levels": [{"charges": "+1/0", "above_valence_band_eV": 0.41, "below_conduction_band_eV": 1.38}, {"charges": "0/-1", "above_valence_band_eV": 0.73, "below_conduction_band_eV": 1.06}], "capture_of_a_carrier": {"check_of_the_relaxation_energy": {"method": "r²SCAN+rVV10 in VASP, on its own structures, corrected for each cell's size", "in_the_first_supercell_at_one_k_point_eV": 0.3, "in_128_atoms_with_four_k_points_eV": 0.22, "note": "If the defect's level is nearly degenerate, those four can hide a real Jahn–Teller distortion, and that cell's value may itself be too low."}, "doubt": "In r²SCAN+rVV10 a larger supercell with four k-points makes the relaxation energy 27% lower. If the defect's level is nearly degenerate, those four can hide a real Jahn–Teller distortion, and that cell's value may itself be too low. Neither cell's value is known to be right. This capture's own is the first cell's, so it and the distance, Huang–Rhys factor, barrier and emission that go with it can't be trusted. The zero-phonon line doesn't depend on it.", "charge_before": 0, "captures": "electron", "zero_phonon_line_eV": 1.06, "relaxation_energy_eV": 0.3, "mean_phonon_energy_meV": 17, "huang_rhys_factor": null, "classical_barrier_to_nonradiative_capture_eV": null, "emission_peak_if_radiative_eV": null, "emission_width_at_300_K_eV": null}}}}, "agreement": "The functionals r²SCAN+rVV10, HSE06 and DD-RSH-CAM agree that this defect can turn positive (a donor level) or negative (an acceptor level), and that it is stable at a charge of +1, 0 and −1. A level counts here however deep it is, and needn't dope the crystal. Of the levels that can be compared, (0/−1) differs most: r²SCAN+rVV10, HSE06 and DD-RSH-CAM put it 48%, 39% and 41% of the way up their gaps, and differ by 9% of the gap. These results aren't independent: the hybrids start from r²SCAN+rVV10's structures and spins, or from each other's, and try no other charge, and r²SCAN+rVV10 takes HSE06's band edges.", "formation_energy_from_the_elements_in_mid_gap": {"about": "The guest comes from its element at 0 K, and any atom that it replaces returns to its own, so no compound limits their chemical potentials. The Fermi level is in the middle of HSE06's gap, and each method has its own lowest charge there. The elements have r²SCAN's structures and magnetic orders in each method, but for weak moments and moves worth under 0.05 eV, and any change that r²SCAN found in a larger supercell is added in each. Unless it's noted otherwise, the r²SCAN and rev-vdW-DF2 values are VASP's, shifted by our DFT code's difference from it on single points in r²SCAN. The HSE06 value comes from the same code and supercells as its levels, with no dispersion forces. The rev-vdW-DF2 value comes from single points in VASP on r²SCAN's structures and spins, at each charge within 0.5 eV of the lowest in r²SCAN. HSE06's and rev-vdW-DF2's formation energies haven't been checked against measurements.", "r²SCAN+rVV10": {"program": "VASP, shifted towards our DFT code", "charge": -1, "energy_eV": 0.87}, "HSE06": {"program": "our DFT code", "charge": -1, "energy_eV": 1.06, "by_charge_with_fermi_level_at_valence_band_top_eV": {"+1": 0.9, "0": 1.26, "−1": 1.94}}, "rev-vdW-DF2": {"program": "VASP, shifted towards our DFT code", "charge": -1, "energy_eV": 0.77}, "agreement": {"on_the_sign": "they agree", "spread_eV": 0.29, "spread_as_percent_of_the_mean_size": 32}}, "explaining_quantities": {"about": "These are for the first supercell, and the charges that came out stable, except those whose energy is only an estimate. Each functional relaxes from the last one's structure, and stops once it's predicted to gain under 8 meV more (16 in r²SCAN, after its first step), so distances may be a few hundredths of an Å off its own minimum, or still the last one's. One k-point can split bonds that should be equal, by as much as 6% for a soft centre in a narrow gap, and so a splitting of that size doesn't show a real distortion. A guest's move off its site may be false too. Orbitals are Kohn–Sham ones at the supercell's one k-point, which misses the band edges, and count from that functional's own valence-band top with no correction for the cell's charge, so they aren't transition levels. The nearest atoms needn't all be bonded.", "host_band_edges_on_r²SCAN+rVV10's_structure_with_the_mean_potentials_aligned": {"r²SCAN+rVV10": {"valence_band_top_eV": 0.0, "conduction_band_bottom_eV": 1.42}, "HSE06": {"valence_band_top_eV": -0.26, "conduction_band_bottom_eV": 1.49}}, "host_static_permittivity_in_r²SCAN_principal_values": [11.5, 11.5, 11.5], "r²SCAN+rVV10": {"moments_and_shares": "within VASP's atomic spheres", "nearest_atoms_of_the_replaced_atom_Å": {"Sb": [2.67, 2.67, 2.67, 2.67]}, "by_charge": {"+1": {"nearest_atoms_Å": {"Sb": [3.18, 3.19, 3.35, 3.35, 3.68, 3.68], "Al": [3.71, 3.72, 3.73, 3.73]}, "guest_off_its_site_Å": 1.37, "largest_move_of_a_host_atom_Å": 1.03, "the_cell's_moment_μB": 0, "highest_filled_orbital": {"eV": -0.17, "percent_on_the_guest": 0}, "lowest_empty_orbital": {"eV": 1.16, "percent_on_the_guest": 6}}, "0": {"nearest_atoms_Å": {"Sb": [3.17, 3.17, 3.33, 3.33, 3.82, 3.84], "Al": [3.73, 3.73, 3.76, 3.76]}, "guest_off_its_site_Å": 1.33, "largest_move_of_a_host_atom_Å": 1.03, "the_cell's_moment_μB": 1, "moment_on_the_guest_μB": 0.03, "highest_filled_orbital": {"eV": 0.65, "percent_on_the_guest": 6}, "lowest_empty_orbital": {"eV": 1.09, "percent_on_the_guest": 7}}, "-1": {"nearest_atoms_Å": {"Sb": [3.14, 3.17, 3.23, 3.37], "Al": [3.47, 3.75]}, "guest_off_its_site_Å": 1.3, "largest_move_of_a_host_atom_Å": 1.56, "the_cell's_moment_μB": 0, "highest_filled_orbital": {"eV": 0.53, "percent_on_the_guest": 6}, "lowest_empty_orbital": {"eV": 1.75, "percent_on_the_guest": 4}}}}, "HSE06": {"moments_and_shares": "Hirshfeld's and Voronoi's, in our DFT code", "nearest_atoms_of_the_replaced_atom_Å": {"Sb": [2.67, 2.67, 2.67, 2.67]}, "by_charge": {"+1": {"nearest_atoms_Å": {"Sb": [3.2, 3.2, 3.37, 3.37, 3.65, 3.65], "Al": [3.69, 3.7, 3.7, 3.71]}, "guest_off_its_site_Å": 1.39, "largest_move_of_a_host_atom_Å": 1.04, "the_cell's_moment_μB": 0, "highest_filled_orbital": {"eV": -0.22, "percent_on_the_guest": 0}, "lowest_empty_orbital": {"eV": 1.47, "percent_on_the_guest": 6}}, "0": {"nearest_atoms_Å": {"Sb": [3.18, 3.18, 3.3, 3.33, 3.84, 3.88], "Al": [3.72, 3.72, 3.77, 3.77]}, "guest_off_its_site_Å": 1.3, "largest_move_of_a_host_atom_Å": 1.03, "the_cell's_moment_μB": 1, "moment_on_the_guest_μB": 0.07, "highest_filled_orbital": {"eV": 0.65, "percent_on_the_guest": 6}, "lowest_empty_orbital": {"eV": 1.31, "percent_on_the_guest": 6}}, "-1": {"nearest_atoms_Å": {"Sb": [3.13, 3.17, 3.21, 3.33], "Al": [3.48, 3.74]}, "guest_off_its_site_Å": 1.23, "largest_move_of_a_host_atom_Å": 1.53, "the_cell's_moment_μB": 0, "highest_filled_orbital": {"eV": 0.47, "percent_on_the_guest": 6}, "lowest_empty_orbital": {"eV": 2.09, "percent_on_the_guest": 3}}}}, "DD-RSH-CAM": {"moments_and_shares": "Hirshfeld's and Voronoi's, in our DFT code", "nearest_atoms_of_the_replaced_atom_Å": {"Sb": [2.67, 2.67, 2.67, 2.67]}, "by_charge": {"+1": {"nearest_atoms_Å": {"Sb": [3.2, 3.2, 3.37, 3.37, 3.63, 3.63], "Al": [3.68, 3.68, 3.69, 3.69]}, "guest_off_its_site_Å": 1.41, "largest_move_of_a_host_atom_Å": 1.05, "the_cell's_moment_μB": 0, "highest_filled_orbital": {"eV": -0.21, "percent_on_the_guest": 0}, "lowest_empty_orbital": {"eV": 1.56, "percent_on_the_guest": 6}}, "0": {"nearest_atoms_Å": {"Sb": [3.18, 3.18, 3.3, 3.33, 3.82, 3.86], "Al": [3.71, 3.71, 3.76, 3.76]}, "guest_off_its_site_Å": 1.32, "largest_move_of_a_host_atom_Å": 1.05, "the_cell's_moment_μB": 1, "moment_on_the_guest_μB": 0.07, "highest_filled_orbital": {"eV": 0.64, "percent_on_the_guest": 6}, "lowest_empty_orbital": {"eV": 1.4, "percent_on_the_guest": 6}}, "-1": {"nearest_atoms_Å": {"Sb": [3.13, 3.17, 3.22, 3.33], "Al": [3.46, 3.72]}, "guest_off_its_site_Å": 1.26, "largest_move_of_a_host_atom_Å": 1.55, "the_cell's_moment_μB": 0, "highest_filled_orbital": {"eV": 0.46, "percent_on_the_guest": 6}, "lowest_empty_orbital": {"eV": 2.12, "percent_on_the_guest": 3}}}}}, "structure": {"host": {"relaxed_in": "r²SCAN+rVV10", "relaxed_by": "our DFT code", "cell": {"a": 6.158}, "sites": [["Al", "4a", 0, 0, 0], ["Sb", "4c", 0.25, 0.25, 0.25]], "starting_structure": "a measured one from the Crystallography Open Database"}, "defect_in_r²SCAN+rVV10": {"supercell_vectors_Å": [[9.237, 0.0, -9.237], [0.0, 9.237, -9.237], [9.237, 9.237, 0.0]], "the_16_nearest_atoms_from_the_guest_by_charge_Å": {"+1": [["Sb", 2.24, -0.41, -2.23], ["Sb", -2.23, -0.43, 2.24], ["Sb", -1.37, 2.73, -1.38], ["Sb", 1.39, 2.72, 1.37], ["Sb", -1.46, -3.03, -1.48], ["Sb", 1.5, -3.02, 1.48], ["Al", -3.28, -1.73, 0.09], ["Al", 0.11, -1.72, -3.29], ["Al", -0.07, -1.72, 3.3], ["Al", 3.31, -1.71, -0.09], ["Al", -3.01, 1.46, -3.02], ["Al", 3.04, 1.46, 3.02], ["Al", 0.02, -4.71, 0.01], ["Sb", -4.62, -0.1, -1.53], ["Sb", -1.51, -0.1, -4.63], ["Sb", 1.55, -0.1, 4.64]], "0": [["Sb", -2.16, -0.67, 2.22], ["Sb", 2.22, -0.66, -2.16], ["Sb", -1.36, 2.71, -1.36], ["Sb", 1.41, 2.67, 1.41], ["Al", -3.24, -1.85, 0.07], ["Al", 0.07, -1.85, -3.24], ["Al", -0.01, -1.82, 3.29], ["Al", 3.29, -1.82, -0.01], ["Sb", -1.48, -3.19, -1.48], ["Sb", 1.53, -3.18, 1.53], ["Al", -3.0, 1.41, -3.0], ["Al", 3.06, 1.4, 3.05], ["Al", -3.12, 1.56, 3.16], ["Al", 3.17, 1.56, -3.12], ["Al", 0.03, -4.81, 0.03], ["Sb", -4.59, -0.17, -1.5]], "-1": [["Sb", 2.44, -0.5, -1.91], ["Sb", -1.78, -1.35, 2.25], ["Sb", -0.83, 2.65, -1.63], ["Sb", 1.98, 2.43, 1.23], ["Al", -2.64, -2.24, -0.14], ["Al", 0.66, -2.12, 3.02], ["Al", 0.76, -1.98, -3.3], ["Sb", -0.84, -3.48, -1.71], ["Al", -2.48, 1.14, 2.91], ["Al", -2.38, 1.18, -3.21], ["Sb", -3.91, -0.44, -1.67], ["Sb", 2.21, -3.45, 1.3], ["Al", 3.82, -1.97, -0.25], ["Al", 3.66, 1.15, 2.84], ["Al", -2.39, 4.2, -0.22], ["Sb", -0.85, -0.4, -4.76]]}}}, "notes": {"on all the methods": ["Charges from +1 to −1 were calculated, in a supercell of 54 atoms whose images lie 13.1 Å apart. There, at one mean-value k-point, away from Γ, VASP relaxed 49 defect structures with PBEsol, and then, with r²SCAN+rVV10, the best at each charge that the defect held. A relaxation stops, often at its first step in the second functional, once it is predicted to gain under 4 meV more in the first or 8 meV in the second (16 after its first step), and that gain is counted. One that runs out of steps may have up to 50 meV left. The size correction (after Kumagai and Oba) uses a static permittivity of 11.5. Of the structures in PBEsol, 36 began from random distortions, at charges of +1, 0 and −1. Where PBEsol left other forms near the best there, the lowest few were relaxed in r²SCAN+rVV10 too. Last, two in PBEsol began from the best structure of a nearby charge. That stage, with its finds carried to nearby charges, lowered the first supercell's own state by 0.07 eV at −1. Since the first supercell's size can decide between close structures, one more of them, at a charge of +1, was relaxed in r²SCAN+rVV10 in a larger one too. No clearly lower state came of that.", "This Ba has no valence electron left to give once the defect's charge is −1, so at +1 the further holes are on the host's atoms.", "At a charge of +1 the larger supercell changed the energy by far more than is usual, so the two cells may have relaxed to different structures, and the energies and levels there are less sure.", "Only the nearest neighbours are listed, so longer bonds may be left out.", "Every value leaves out spin–orbit coupling, which in r²SCAN+rVV10 narrows the host's gap by 0.21 eV (14%).", "The host was relaxed with its symmetry kept. On a coarser k-mesh that both codes took, VASP's gap with the supercell's PAW files differs from our DFT code's in HSE06 by +0.052 eV (+3.0%), and in DD-RSH-CAM by +0.204 eV (+11.4%). The conduction-band bottom is set by our DFT code's gap, so depths below it from VASP's cells would change by as much against VASP's own.", "DD-RSH-CAM's share of exact exchange comes from the electronic permittivity in r²SCAN, and wasn't made self-consistent. Fitted to the screening in the random-phase approximation on r²SCAN's bands, its inverse range is 1.14 Å⁻¹.", "The search can still miss a lower structure. In 91 settled defects of a random sample, twelve further random starting structures at each charge that they held lowered the least energy at some Fermi level by over 0.1 eV in 11, in r²SCAN's first supercell. The median of those falls was 0.4 eV (17% of the gap), and the largest 1.9 eV. Counting unstable charges too, 27 of 424 states fell by over 0.1 eV. This record's values include no such further random structures.", "At a charge of −1, the stage with random starts replaced the search's earlier state, for a gain of under 0.5 eV. That earlier state didn't go on to any larger supercell or hybrid, where it could be the lower. ", "To scale any error here, 0.1 eV is 5.7% of this crystal's gap in HSE06. The tests and other runs of ours that the methods' notes cite mostly used earlier builds of the programs."], "on r²SCAN+rVV10": ["Aligned by the mean electrostatic potential, HSE06's valence-band top lies 0.26 eV below r²SCAN+rVV10's, and its conduction-band bottom 0.07 eV above r²SCAN+rVV10's, whose gap is 1.42 eV with the supercell's settings. Unless it is said below, a deep level stays put while those edges move, so its depth changes by that edge's shift.", "With r²SCAN+rVV10, VASP also relaxed the states that are stable or nearly so in a larger supercell, of 128 atoms whose images lie 17.4 Å apart, and corrected them likewise. That changed their energies by +0.97 eV at +1, +0.41 eV at 0 and +0.06 eV at −1. In that cell they and the perfect crystal were last relaxed with four k-points in place of one, which by itself changed their energies by up to 0.34 eV. The results include those changes, while the structures and the relaxation that follows a capture are the first cell's. Any other charge takes the change of the nearest one that was repeated. Counting from the valence-band top, the first cell alone gave (+1/0) at 1.01 eV; (0/−1) at 1.20 eV. A still larger cell might move (+1/0), (0/−1) and the formation energy by up to as much again, either way.", "At a charge of −1, it has 4 Sb at 3.14 to 3.37 Å and 2 Al at 3.47 to 3.75 Å, where Al had 4 Sb at 2.67 Å, and lies 1.3 Å off the site, and one Sb atom has moved 1.6 Å away from the defect's site, and two Sb have formed a bond of 3.32 Å. At a charge of 0, with one unpaired electron and 53% of the atoms' spin on two Sb, it has 6 Sb at 3.17 to 3.84 Å and 4 Al at 3.73 to 3.76 Å, where Al had 4 Sb at 2.67 Å, and lies 1.3 Å off the site, and 2 Sb atoms have moved 1.0 Å away from the defect's site. At a charge of +1, it has 6 Sb at 3.18 to 3.68 Å and 4 Al at 3.72 Å, where Al had 4 Sb at 2.67 Å, and lies 1.4 Å off the site, and 2 Sb atoms have moved 1.0 Å away from the defect's site.", "At a charge of 0 the defect can capture an electron from the conduction-band bottom, which frees 0.90 eV. The atoms then move, by 13.4 amu^½ Å in mass-weighted distance, and give 0.30 eV to phonons. By the forces that set off that motion, the phonons' mean energy is 20 meV. Any error in HSE06's gap passes into these energies. In our tests of an earlier version of this method in GaN, emission peaks were 0.15 to 0.9 eV too low, or 4 to 26% of its gap. In r²SCAN+rVV10 a larger supercell with four k-points makes the relaxation energy 27% lower. If the defect's level is nearly degenerate, those four can hide a real Jahn–Teller distortion, and that cell's value may itself be too low. Neither cell's value is known to be right. This capture's own is the first cell's, so it and the distance, Huang–Rhys factor, barrier and emission that go with it can't be trusted. The zero-phonon line doesn't depend on it.", "These further numbers aren't settled. At a charge of 0 the search for a trapped electron found one that is bound by 0.83 eV, but only 22% of it lies on its leading atom. The distortion that traps the electron costs 0.27 eV, so that its light would peak at 0.65 eV.", "The supercell's shape and volume were held, and the strain around this Ba reaches its images, so the formation energies may be too high or too low.", "The chemical potentials rest on energies at 0 K in r²SCAN+rVV10, by our DFT code, of the elements, the host and any competing phases, each relaxed within its symmetry and searched for lower magnetic states in small cells. Those phases were picked from lists of known and predicted crystals by earlier calculations and learned potentials' estimates, so one may have been missed. Unmeasured cells that seem to be only the host with a little of the guest weren't counted."], "on HSE06": ["Our DFT code then relaxed the perfect cell and three of the defect's structures in HSE06, on the same lattice but without dispersion forces. The perfect cell's atoms hardly moved. The valence-band top is the perfect cell's highest level, moved by HSE06's step from its k-point to the true top, and the gap of 1.8 eV is HSE06's by our DFT code.", "At each structure's end our DFT code searched for a lower electronic state, with the net spin free. The atoms were held in that search, so it can miss a state that is lower only once they have moved. For the states that count it found none more than 0.03 eV lower.", "With r²SCAN+rVV10, VASP also relaxed the states that are stable or nearly so in a larger supercell, of 128 atoms whose images lie 17.4 Å apart, and corrected them likewise. That changed their energies by +0.97 eV at +1, +0.41 eV at 0 and +0.06 eV at −1. In that cell they and the perfect crystal were last relaxed with four k-points in place of one, which by itself changed their energies by up to 0.34 eV. HSE06 wasn't run in that cell, and its energies at those charges are given the same changes. A still larger cell might move a level by up to as much again, either way. Any other charge takes the change of the nearest one that was repeated.", "As the Fermi level rises through the gap, the defect's charge goes from +1 to 0, then −1. (+1/0) lies 0.36 eV above the valence-band top and 1.40 eV below the conduction-band bottom. (0/−1) lies 0.68 eV above the valence-band top and 1.08 eV below the conduction-band bottom.", "Counting from the valence-band top, the study from r²SCAN+rVV10's energies, in the same gap, has (+1/0) at 0.45 eV; (0/−1) at 0.86 eV.", "At a charge of −1, it has 4 Sb at 3.13 to 3.33 Å and 2 Al at 3.48 to 3.74 Å, where Al had 4 Sb at 2.67 Å, and lies 1.2 Å off the site, and one Sb atom has moved 1.5 Å away from the defect's site, and two Sb have formed a bond of 3.32 Å. At a charge of 0, with one unpaired electron and 53% of the atoms' spin on three Sb, it has 6 Sb at 3.18 to 3.88 Å and 4 Al at 3.72 to 3.77 Å, where Al had 4 Sb at 2.67 Å, and lies 1.3 Å off the site, and 2 Sb atoms have moved 1.0 Å away from the defect's site. At a charge of +1, it has 6 Sb at 3.20 to 3.65 Å and 4 Al at 3.70 Å, where Al had 4 Sb at 2.67 Å, and lies 1.4 Å off the site, and 2 Sb atoms have moved 1.0 Å away from the defect's site, and two Sb have formed a bond of 3.33 Å.", "The defect's own relaxation in HSE06 gained 0.01 eV at +1, 0.01 eV at 0 and 0.02 eV at −1.", "At a charge of 0 the defect can capture an electron from the conduction-band bottom, which frees 1.08 eV. The atoms then move, by 13.3 amu^½ Å in mass-weighted distance, and give 0.32 eV to phonons. By the forces that set off that motion, the phonons' mean energy is 18 meV. Any error in HSE06's gap passes into these energies. This hybrid's light, as it's calculated here, wasn't checked against measurement. In r²SCAN+rVV10 a larger supercell with four k-points makes the relaxation energy 27% lower. If the defect's level is nearly degenerate, those four can hide a real Jahn–Teller distortion, and that cell's value may itself be too low. Neither cell's value is known to be right. This capture's own is the first cell's, so it and the distance, Huang–Rhys factor, barrier and emission that go with it can't be trusted. The zero-phonon line doesn't depend on it."], "on DD-RSH-CAM": ["Our DFT code then relaxed the perfect cell and three of the defect's structures in DD-RSH-CAM, on the same lattice but without dispersion forces. The perfect cell's atoms hardly moved. The valence-band top is the perfect cell's highest level, moved by DD-RSH-CAM's step from its k-point to the true top, and the gap of 1.8 eV is DD-RSH-CAM's by our DFT code. DD-RSH-CAM's share of exact exchange falls from 100% at short range to 10% at long range, which is the inverse of the crystal's electronic permittivity, and is half way between at 0.4 Å.", "At each structure's end our DFT code searched for a lower electronic state, with the net spin free. The atoms were held in that search, so it can miss a state that is lower only once they have moved. For the states that count it found none more than 0.03 eV lower.", "With r²SCAN+rVV10, VASP also relaxed the states that are stable or nearly so in a larger supercell, of 128 atoms whose images lie 17.4 Å apart, and corrected them likewise. That changed their energies by +0.97 eV at +1, +0.41 eV at 0 and +0.06 eV at −1. In that cell they and the perfect crystal were last relaxed with four k-points in place of one, which by itself changed their energies by up to 0.34 eV. DD-RSH-CAM wasn't run in that cell, and its energies at those charges are given the same changes. A still larger cell might move a level by up to as much again, either way. Any other charge takes the change of the nearest one that was repeated.", "As the Fermi level rises through the gap, the defect's charge goes from +1 to 0, then −1. (+1/0) lies 0.41 eV above the valence-band top and 1.38 eV below the conduction-band bottom. (0/−1) lies 0.73 eV above the valence-band top and 1.06 eV below the conduction-band bottom.", "Counting from the valence-band top, the study from r²SCAN+rVV10's energies, in HSE06's gap of 1.8 eV, has (+1/0) at 0.45 eV; (0/−1) at 0.86 eV. That puts (+1/0) 1.31 eV and (0/−1) 0.90 eV below HSE06's conduction-band bottom.", "At a charge of −1, it has 4 Sb at 3.13 to 3.33 Å and 2 Al at 3.46 to 3.72 Å, where Al had 4 Sb at 2.67 Å, and lies 1.3 Å off the site, and one Sb atom has moved 1.6 Å away from the defect's site, and two Sb have formed a bond of 3.31 Å. At a charge of 0, with one unpaired electron and 52% of the atoms' spin on three Sb, it has 6 Sb at 3.18 to 3.86 Å and 4 Al at 3.71 to 3.76 Å, where Al had 4 Sb at 2.67 Å, and lies 1.3 Å off the site, and 2 Sb atoms have moved 1.0 Å away from the defect's site. At a charge of +1, it has 6 Sb at 3.20 to 3.63 Å and 4 Al at 3.69 Å, where Al had 4 Sb at 2.67 Å, and lies 1.4 Å off the site, and 2 Sb atoms have moved 1.0 Å away from the defect's site, and two Sb have formed a bond of 3.33 Å.", "The defect's own relaxation in DD-RSH-CAM gained 0.01 eV at +1, 0.01 eV at 0 and 0.01 eV at −1.", "At a charge of 0 the defect can capture an electron from the conduction-band bottom, which frees 1.06 eV. The atoms then move, by 13.5 amu^½ Å in mass-weighted distance, and give 0.30 eV to phonons. By the forces that set off that motion, the phonons' mean energy is 17 meV. Any error in DD-RSH-CAM's gap passes into these energies. This hybrid's light, as it's calculated here, wasn't checked against measurement. In r²SCAN+rVV10 a larger supercell with four k-points makes the relaxation energy 27% lower. If the defect's level is nearly degenerate, those four can hide a real Jahn–Teller distortion, and that cell's value may itself be too low. Neither cell's value is known to be right. This capture's own is the first cell's, so it and the distance, Huang–Rhys factor, barrier and emission that go with it can't be trusted. The zero-phonon line doesn't depend on it."]}, "run_times": ["HSE06 single point, with a search for lower states, in our DFT code, 2 runs (54 atoms): 104 to 125 s each on 8 vCPUs (AMD EPYC, Intel Xeon).", "HSE06 relaxation, with a search for lower states, in our DFT code, 4 runs (54 atoms): 87 to 378 s each on 8 vCPUs (AMD EPYC, Intel Xeon).", "HSE06 band edges of the host in our DFT code (2 atoms): 5 s on 16 vCPUs (AMD EPYC).", "DD-RSH-CAM single point, with a search for lower states, in our DFT code, 2 runs (54 atoms): 146 to 175 s each on 8 vCPUs (AMD EPYC, Intel Xeon).", "DD-RSH-CAM relaxation, with a search for lower states, in our DFT code, 4 runs (54 atoms): 109 to 441 s each on 8 vCPUs (AMD EPYC, Intel Xeon).", "DD-RSH-CAM band edges of the host in our DFT code (2 atoms): 6 s on 16 vCPUs (AMD EPYC).", "HSE06 single point of a reference in our DFT code, 2 runs (1 atoms): 9 to 11 s each on 8 vCPUs (AMD EPYC).", "r²SCAN+rVV10 single point, with a search for lower states, in our DFT code, 4 runs (54 atoms): 31 to 107 s each on 8 vCPUs (AMD EPYC, Intel Xeon).", "r²SCAN+rVV10 single point of a reference in our DFT code, 2 runs (1 atoms): 4 s each on 8 vCPUs (AMD EPYC, Intel Xeon).", "G₀W₀ of the host in our DFT code (2 atoms): 7 s on 16 vCPUs (AMD EPYC).", "G₀W₀ of a doped supercell in our DFT code, 2 runs (54 atoms): 68 to 84 s each on 16 vCPUs (AMD EPYC, Intel Xeon)."]}